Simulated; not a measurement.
{"formula": "Mn7Sn(PO4)12", "space_group": "P1", "property": "Mössbauer parameters", "of": {"nucleus": "119Sn"}, "method": {"name": "r²SCAN", "program": "dft", "known_error": "In our tests its isomer shifts missed 27 measured ones by 0.12 mm/s on average, and its splittings were typically a quarter off, and too large for tin(II)."}, "notes": ["The parameters are for atoms at rest. Velocities are for the γ ray of 23.87 keV. They are calculated without the U, on the structure and in the magnetic order that r²SCAN+U gave. The splitting has the sign of eQVzz, for the excited level's tabulated quadrupole moment Q of −132 mb (Stone, IAEA, INDC(NDS)-0833, 2021).", "The hyperfine field rests on the calculated magnetic order, leaves out its orbital and dipolar parts, and isn't given as a value. At Sb in Pd₂MnSb it was 15% too large (Phys. Rev. C 13, OSTI 7362589).", "The isomer shift is against CaSnO₃ or SnO₂, from the density at the nucleus by a straight line that is fitted to the measured shifts of 27 sites. How well it ranks similar crystals hasn't been tested.", "Spin–orbit coupling is left out, which can move the gradients at and beside Sn. In our tests it moved some heavy elements' by next to nothing, and Bi's in Bi₂Se₃ by over half.", "The gradients are those of the magnetic state, whose order, uneven filling of the orbitals or slight distortion can give a site a gradient or an asymmetry that the structure's symmetry forbids.", "The remaining notes are on the crystal's structure and ground state.", "r²SCAN+U can choose the wrong magnetic order, or give one to a crystal that really has none."], "caution": "The crystal's structure or ground state is in some doubt; see the notes after the results.", "values": {"sites": {"Sn": {"isomer_shift_mm_per_s": -0.26, "quadrupole_splitting_mm_per_s": -0.31, "Vzz_1e21_V_per_m2": 3.53, "asymmetry": 0.55, "Vzz_axis": "at 75° to its shortest bond (to O)", "contact_hyperfine_field_T": null}}}, "structure": {"cell": {"a": 8.125, "b": 8.394, "c": 11.494, "alpha": 89.69, "beta": 88.9, "gamma": 90.14}, "sites": [["Mn", "1a", 0, 0, 0], ["Mn", "1a", 0.0031, 0.4996, 0.7359], ["Mn", "1a", 0.4957, 0.5041, 0.9978], ["Mn", "1a", 0.4979, 0.9449, 0.2305], ["Mn", "1a", 0.501, 0.4427, 0.5006], ["Mn", "1a", 0.5044, 1.0001, 0.7328], ["Mn", "1a", 0.9988, 0.9413, 0.5015], ["Sn", "1a", 0.0001, 0.4434, 0.2406], ["P", "1a", 0.1369, 0.8561, 0.7634], ["P", "1a", 0.1489, 0.5937, 0.4778], ["P", "1a", 0.2183, 0.7283, 0.1049], ["P", "1a", 0.2922, 0.2194, 0.1249], ["P", "1a", 0.3567, 0.3522, 0.7658], ["P", "1a", 0.3587, 0.087, 0.471], ["P", "1a", 0.6295, 0.5886, 0.2602], ["P", "1a", 0.6459, 0.852, 0.9686], ["P", "1a", 0.7169, 0.7197, 0.6084], ["P", "1a", 0.7887, 0.2238, 0.6234], ["P", "1a", 0.8568, 0.3539, 0.9699], ["P", "1a", 0.8571, 0.0778, 0.2683], ["O", "1a", 0.0185, 0.5063, 0.4085], ["O", "1a", 0.031, 0.912, 0.6625], ["O", "1a", 0.0621, 0.7998, 0.0548], ["O", "1a", 0.0828, 0.6905, 0.8051], ["O", "1a", 0.1201, 0.9737, 0.8633], ["O", "1a", 0.1282, 0.5555, 0.6066], ["O", "1a", 0.1426, 0.7762, 0.4631], ["O", "1a", 0.1739, 0.6057, 0.1979], ["O", "1a", 0.1762, 0.093, 0.509], ["O", "1a", 0.1795, 0.393, 0.803], ["O", "1a", 0.1895, 0.2808, 0.2271], ["O", "1a", 0.199, 0.094, 0.0522], ["O", "1a", 0.3052, 0.8648, 0.169], ["O", "1a", 0.32, 0.5423, 0.435], ["O", "1a", 0.3246, 0.6589, 0.0052], ["O", "1a", 0.3216, 0.8542, 0.7253], ["O", "1a", 0.3336, 0.349, 0.0346], ["O", "1a", 0.3742, 0.1711, 0.7849], ["O", "1a", 0.3738, 0.9786, 0.3659], ["O", "1a", 0.3898, 0.3908, 0.6384], ["O", "1a", 0.4219, 0.2519, 0.4355], ["O", "1a", 0.4511, 0.1444, 0.1681], ["O", "1a", 0.4638, 0.0258, 0.5723], ["O", "1a", 0.476, 0.4509, 0.8396], ["O", "1a", 0.5251, 0.5268, 0.1591], ["O", "1a", 0.5261, 0.9467, 0.8925], ["O", "1a", 0.5652, 0.6417, 0.5563], ["O", "1a", 0.5539, 0.747, 0.2979], ["O", "1a", 0.6181, 0.4716, 0.3618], ["O", "1a", 0.6145, 0.8886, 0.0963], ["O", "1a", 0.6366, 0.6699, 0.9513], ["O", "1a", 0.6586, 0.8407, 0.6997], ["O", "1a", 0.6731, 0.352, 0.0089], ["O", "1a", 0.6807, 0.0265, 0.3024], ["O", "1a", 0.6847, 0.1442, 0.7222], ["O", "1a", 0.6903, 0.3468, 0.5567], ["O", "1a", 0.8104, 0.6032, 0.2233], ["O", "1a", 0.8197, 0.5978, 0.6722], ["O", "1a", 0.8178, 0.7976, 0.5076], ["O", "1a", 0.8228, 0.8972, 0.9326], ["O", "1a", 0.8417, 0.0995, 0.5328], ["O", "1a", 0.8642, 0.2557, 0.2959], ["O", "1a", 0.8718, 0.4664, 0.866], ["O", "1a", 0.8936, 0.0505, 0.1399], ["O", "1a", 0.9111, 0.1871, 0.9328], ["O", "1a", 0.9412, 0.3007, 0.6742], ["O", "1a", 0.9643, 0.4108, 0.0683], ["O", "1a", 0.9774, 0.9789, 0.3412]], "relaxed_in": "r²SCAN+U (U = 1.7 eV on Mn)", "starting_structure": "a calculated one from the Alexandria database"}, "ground_state": {"method": "r²SCAN+U", "program": "dft", "energy_above_hull_meV_per_atom": 87, "magnetic_order": "ferrimagnetic", "kind_of_order_is_decided_in_this_method": false}, "notes_on_the_results": {"notes": ["At Sn the calculation gives a contact hyperfine field of +6.5 T, counted as positive along the crystal's net spin moment.", "By Löwdin's projections, Sn's valence shell holds 0.74 s and 1.36 p electrons, of which the p orbital along the axis of Vzz holds 0.45 electrons, and the two across it 0.46 each on average. These counts move charge from anions to cations, so they compare only between sites with like neighbours, and to about 0.03 electron. In our tests an imbalance of under 0.2 electron followed the gradient poorly. In a few test crystals an s electron was worth about +3.6 mm/s of shift, and a p electron −0.4.", "The remaining notes are on the crystal's structure and ground state.", "The magnetic order is undecided, since the lowest states are too close to rank with confidence.", "The electrons with a U may settle in several states, and this is the lowest that a search found in this cell.", "The ground state's Fermi level lies about 0.2 eV below a gap of about 1.7 eV, with 4 holes between them for every 68 atoms.", "The crystal comes out as a metal with its U, which suits insulators: a U favours moments, and an order of charges or orbitals that would open a gap can be missed."]}, "run_times": {"this_property": ["r²SCAN single point, 3 runs (68 atoms, spin-polarised): from 2.7 min (18 k-points) to 33 min (108 k-points) on 16 vCPUs, summing to 54 min.", "r²SCAN single point with electric field gradients, 2 runs (68 atoms, spin-polarised): 26 min (72 k-points) and 45 min (140 k-points) on 16 vCPUs (Intel Xeon).", "Together these used 33 vCPU-hours."]}}